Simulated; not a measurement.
{"material": "amorphous SiO₂/largely crystalline HfO₂ with an oxide layer of 50% Ba and 50% Te", "family": "dipole layers between amorphous silica and largely crystalline hafnia", "design": {"dopant": "Te", "codopant": "Ba", "share": 50}, "added_cations_1e14_per_cm2": {"Ba": 3.63, "Te": 3.63}, "method": "Learned potentials made this structure. NEP89 quenched the two films, and PET-MAD relaxed them, and then, with every mass set to 25 u, melted the middle of the stack at 5000 K, held it at 3200 K for 4.5 ps, cooled it to 1400 K in 9 ps and then to 100 K, and relaxed it. r²SCAN at 500 eV (PAW, Γ point, dipole correction) then relaxed it for up to 12 steps, towards 0.12 eV/Å. Atoms tagged 0 stayed where the potentials put them, and those tagged 2 moved as one body. The undoped stacks' and crystalline oxides' values were calculated beforehand in the DFT code, with the same PAW files. A threshold shift is the vacuum step of a blank, which is the same stack with a layer of HfO₂, less this stack's.", "check_against_measurements": "This method missed its check: for six elements, differences between mean shifts were 0.32 V off, where 0.25 was allowed and predicting no change gives 0.44. That supports a large change's direction, and not its size. The other quantities are unchecked. No measured shift was compared for Ba. No measured shift was compared for Te.", "limits": "There is no silicon channel, gate metal or fixed charge, and the layer was put at the interface by hand. The potentials have no explicit long-range electrostatics. PET-MAD's energies favour large dipoles more than r²SCAN's do, so it probably exaggerates differences between layers. The slab's free faces can set its gap. The melt's height is fixed by an assumed volume for each oxide, which the added thickness mostly repeats.", "note": "This is one small glass. Its step scatters from glass to glass by 0.6 to 1.2 V, depending on the layer, so only the mean of many is a prediction. A state's shares are as the DFT code divides it among the atoms, and another division would give other shares.", "zero_of_the_shifts": "The blank only adds HfO₂ to HfO₂, which should shift nothing, yet its vacuum step lies 0.26 ± 0.05 V from that of the stack with no layer, for an unknown cause. So the zero of these shifts is unsure by about that much, and those from the blank were mostly more negative than the measured ones.", "threshold_shift_of_all_cells_V": {"mean": -1.042, "standard_error": 0.08, "cells": 127, "mean_from_the_stack_with_no_layer": -0.766}, "r2SCAN": {"vacuum_step_hafnia_less_silica_eV": -0.452, "slab_gap_eV": 3.504, "highest_filled_state_shares": {"O": 0.93, "Si": 0.0, "Hf": 0.05, "Ba": 0.01, "Te": 0.01}, "lowest_empty_state_shares": {"O": 0.47, "Si": 0.0, "Hf": 0.09, "Ba": 0.02, "Te": 0.42}, "threshold_shift_V": -1.403, "largest_force_left_eV_per_angstrom": 0.105, "dopants": {"Ba": {"effective_coordination_number": 5.8, "oxygen_bond_angstrom": 2.735, "share_of_its_oxygens_on_Si": 0.38, "share_of_its_oxygens_on_Hf": 0.48}, "Te": {"effective_coordination_number": 3.22, "oxygen_bond_angstrom": 1.915, "share_of_its_oxygens_on_Si": 0.15, "share_of_its_oxygens_on_Hf": 0.46}}, "Si_O_Si_bridges": 45, "oxygens_on_one_Si": 6, "O_O_bonds": 0}, "structure_from_the_learned_potentials": {"cell_angstrom": [10.5, 10.5, 30.0], "elements": "O O O O O O O O O O Si O O Si O Si O Si Si Si O O Si O Si Si O O O O O O O O O Si Si Si Si O O O O Si Si Si Si O O O O O O Si O Si Si Si O Si Si O O O Si O O O O O O O Hf O O Hf O O O Hf Hf O Hf O Hf Hf Hf Hf O Hf O O Hf O O O Hf Hf Hf O O O O O O O O O O O O Hf Hf O Hf Hf O O O Hf O O Hf O O O O O Hf O O O O O O Hf O O Hf O O O O Hf O O Ba O O O Te O Te O O Te O Te O O O Ba Ba Ba", "tags": "00000010100110011001011100111000000101111111001101010010101110101011111111121122221111221121212211222221111222121122121111112121212212212211222211111111111111111111", "positions_angstrom": [[5.554, 1.892, 6.325], [6.562, 4.452, 5.816], [10.26, 9.547, 7.762], [0.335, 1.472, 8.881], [4.855, 10.169, 7.689], [3.696, 0.195, 5.348], [10.109, 3.805, 9.904], [0.95, 10.071, 5.435], [0.287, 7.873, 11.821], [6.982, 8.707, 7.79], [5.445, 3.518, 6.619], [8.215, 7.383, 12.172], [4.895, 1.487, 11.137], [2.313, 3.588, 6.252], [0.058, 5.784, 8.028], [3.932, 7.23, 10.033], [2.51, 8.981, 12.396], [0.138, 5.9, 6.413], [1.889, 1.726, 8.484], [4.908, 7.355, 15.648], [4.656, 7.613, 8.594], [2.45, 7.908, 10.035], [9.495, 8.296, 12.762], [7.638, 3.441, 9.74], [2.177, 0.62, 5.809], [10.296, 10.442, 9.091], [8.721, 3.515, 17.179], [2.634, 1.345, 12.505], [9.09, 2.005, 11.601], [8.821, 9.131, 5.732], [3.919, 3.954, 6.161], [5.776, 3.847, 8.209], [0.394, 7.495, 6.063], [2.238, 0.575, 7.417], [6.264, 9.827, 5.549], [5.634, 0.074, 11.347], [7.304, 8.705, 6.177], [3.359, 1.973, 11.182], [0.02, 5.335, 9.558], [9.324, 9.937, 12.435], [8.849, 0.019, 9.824], [4.597, 7.632, 11.48], [4.209, 5.869, 15.967], [2.725, 5.046, 11.173], [7.601, 5.665, 6.259], [6.919, 4.729, 9.013], [8.634, 0.445, 11.373], [4.96, 9.868, 12.646], [7.612, 5.646, 7.881], [3.865, 5.643, 10.166], [9.173, 5.46, 5.812], [8.136, 0.083, 16.693], [2.057, 3.175, 7.8], [10.387, 9.056, 6.219], [0.824, 9.845, 10.23], [5.102, 0.3, 6.205], [4.063, 8.517, 12.72], [5.566, 8.991, 8.555], [1.403, 5.413, 10.328], [1.499, 8.665, 11.112], [8.846, 3.416, 10.825], [7.103, 7.134, 5.722], [6.472, 7.177, 15.552], [1.957, 2.213, 5.386], [8.165, 6.105, 11.174], [1.336, 4.87, 5.902], [5.696, 9.614, 10.043], [6.807, 5.818, 10.274], [2.493, 5.624, 12.663], [9.38, 6.325, 10.131], [2.753, 1.462, 9.796], [8.508, 4.638, 11.896], [4.734, 3.096, 19.155], [6.745, 1.631, 18.657], [8.257, 6.967, 21.012], [1.307, 7.286, 23.119], [2.937, 6.918, 18.866], [6.558, 4.112, 18.988], [8.307, 5.921, 24.595], [10.057, 4.621, 24.224], [4.809, 2.037, 23.122], [4.809, 5.918, 24.591], [10.007, 5.83, 20.557], [10.096, 1.836, 19.048], [3.063, 4.327, 16.512], [9.991, 0.528, 20.548], [6.555, 9.87, 24.221], [6.56, 4.625, 24.222], [6.826, 2.085, 15.465], [6.736, 0.37, 20.423], [6.556, 8.398, 22.829], [1.367, 4.512, 20.747], [1.306, 2.036, 23.123], [10.107, 4.394, 19.017], [1.306, 8.726, 24.644], [8.305, 0.668, 24.598], [4.752, 8.028, 18.869], [1.286, 3.111, 19.316], [10.055, 9.872, 24.222], [3.058, 3.147, 22.838], [10.057, 3.148, 22.836], [8.304, 8.727, 24.641], [4.81, 3.478, 24.648], [2.998, 4.334, 18.713], [3.328, 9.381, 19.523], [4.783, 7.073, 20.906], [9.591, 4.458, 15.017], [4.804, 0.668, 24.594], [10.057, 8.397, 22.832], [3.057, 8.399, 22.832], [1.538, 5.476, 15.373], [8.306, 7.286, 23.117], [3.031, 5.689, 20.502], [8.326, 4.523, 20.706], [4.806, 7.286, 23.117], [3.058, 4.621, 24.224], [1.303, 1.831, 21.017], [1.308, 5.917, 24.592], [5.987, 9.572, 19.182], [6.58, 5.706, 20.459], [1.366, 7.045, 21.046], [8.227, 1.832, 20.942], [1.402, 8.272, 19.21], [2.946, 1.826, 19.026], [8.308, 3.478, 24.648], [8.468, 9.864, 20.156], [10.054, 5.869, 22.636], [1.08, 9.846, 20.484], [8.307, 2.035, 23.124], [4.714, 4.48, 20.651], [1.306, 3.475, 24.652], [3.049, 0.62, 22.637], [3.096, 3.138, 14.862], [3.057, 5.87, 22.638], [10.053, 0.619, 22.639], [2.913, 0.506, 20.514], [4.806, 8.726, 24.645], [6.554, 0.62, 22.638], [8.376, 3.159, 19.243], [1.09, 3.521, 17.083], [1.304, 0.667, 24.596], [6.559, 5.87, 22.634], [6.56, 3.148, 22.835], [3.055, 9.873, 24.222], [6.336, 6.762, 18.763], [7.105, 0.454, 11.786], [1.553, 8.426, 15.388], [4.153, 7.932, 14.228], [3.215, 3.535, 11.27], [10.258, 7.057, 19.043], [0.666, 5.128, 13.635], [9.796, 8.121, 14.292], [3.175, 1.337, 14.356], [0.723, 9.017, 17.584], [4.864, 1.508, 20.785], [6.452, 0.831, 16.775], [1.586, 0.658, 14.984], [10.136, 4.794, 16.848], [4.413, 8.334, 16.852], [4.651, 3.224, 17.13], [0.763, 3.338, 13.282], [8.382, 8.287, 17.817], [6.641, 4.644, 16.013], [9.636, 1.718, 14.819]]}, "structure_after_r2SCAN": {"cell_angstrom": [10.5, 10.5, 30.0], "elements": "O O O O O O O O O O Si O O Si O Si O Si Si Si O O Si O Si Si O O O O O O O O O Si Si Si Si O O O O Si Si Si Si O O O O O O Si O Si Si Si O Si Si O O O Si O O O O O O O Hf O O Hf O O O Hf Hf O Hf O Hf Hf Hf Hf O Hf O O Hf O O O Hf Hf Hf O O O O O O O O O O O O Hf Hf O Hf Hf O O O Hf O O Hf O O O O O Hf O O O O O O Hf O O Hf O O O O Hf O O Ba O O O Te O Te O O Te O Te O O O Ba Ba Ba", "tags": "00000010100110011001011100111000000101111111001101010010101110101011111111121122221111221121212211222221111222121122121111112121212212212211222211111111111111111111", "positions_angstrom": [[5.554, 1.892, 6.325], [6.562, 4.452, 5.816], [10.26, 9.547, 7.762], [0.335, 1.472, 8.881], [4.855, 10.169, 7.689], [3.696, 0.195, 5.348], [10.033, 3.788, 9.851], [0.95, 10.071, 5.435], [0.27, 7.892, 11.822], [6.982, 8.707, 7.79], [5.445, 3.518, 6.619], [8.19, 7.418, 12.114], [4.975, 1.508, 11.024], [2.313, 3.588, 6.252], [0.058, 5.784, 8.028], [3.89, 7.195, 9.972], [2.51, 9.008, 12.275], [0.138, 5.9, 6.413], [1.889, 1.726, 8.484], [4.866, 7.412, 15.458], [4.656, 7.613, 8.594], [2.382, 7.815, 9.981], [9.464, 8.308, 12.747], [7.584, 3.431, 9.765], [2.177, 0.62, 5.809], [10.296, 10.442, 9.091], [8.435, 3.746, 16.775], [2.734, 1.31, 12.44], [9.077, 2.018, 11.6], [8.821, 9.131, 5.732], [3.919, 3.954, 6.161], [5.776, 3.847, 8.209], [0.394, 7.495, 6.063], [2.238, 0.575, 7.417], [6.264, 9.827, 5.549], [5.681, 0.096, 11.299], [7.304, 8.705, 6.177], [3.437, 1.974, 11.138], [0.023, 5.294, 9.541], [9.358, 9.952, 12.442], [8.859, 0.019, 9.838], [4.592, 7.648, 11.368], [4.13, 5.96, 15.757], [2.771, 5.004, 11.113], [7.601, 5.665, 6.259], [6.919, 4.729, 9.013], [8.655, 0.455, 11.388], [4.945, 9.898, 12.556], [7.612, 5.646, 7.881], [3.882, 5.61, 10.079], [9.173, 5.46, 5.812], [7.953, 0.234, 16.465], [2.057, 3.175, 7.8], [10.387, 9.056, 6.219], [0.84, 9.83, 10.185], [5.102, 0.3, 6.205], [4.054, 8.552, 12.58], [5.566, 8.991, 8.555], [1.433, 5.261, 10.254], [1.475, 8.635, 11.055], [8.812, 3.416, 10.829], [7.103, 7.134, 5.722], [6.427, 7.202, 15.33], [1.957, 2.213, 5.386], [8.172, 6.126, 11.142], [1.336, 4.87, 5.902], [5.769, 9.619, 10.019], [6.818, 5.844, 10.247], [2.508, 5.673, 12.548], [9.429, 6.32, 10.147], [2.771, 1.48, 9.777], [8.47, 4.657, 11.876], [4.519, 3.276, 18.814], [6.518, 1.83, 18.291], [8.016, 7.174, 20.623], [1.042, 7.505, 22.725], [2.694, 7.13, 18.467], [6.304, 4.319, 18.634], [8.042, 6.139, 24.201], [9.792, 4.84, 23.83], [4.544, 2.256, 22.728], [4.544, 6.136, 24.198], [9.755, 6.058, 20.16], [9.834, 2.044, 18.639], [2.903, 4.468, 16.228], [9.723, 0.736, 20.153], [6.29, 10.088, 23.827], [6.295, 4.843, 23.828], [6.637, 2.064, 15.079], [6.503, 0.575, 20.065], [6.291, 8.616, 22.436], [1.111, 4.724, 20.337], [1.041, 2.254, 22.73], [9.85, 4.608, 18.601], [1.041, 8.945, 24.25], [8.04, 0.887, 24.205], [4.538, 8.238, 18.589], [1.03, 3.299, 18.933], [9.79, 10.09, 23.828], [2.793, 3.366, 22.444], [9.792, 3.366, 22.442], [8.039, 8.946, 24.248], [4.546, 3.696, 24.255], [2.778, 4.52, 18.334], [3.074, 9.58, 19.188], [4.51, 7.285, 20.533], [9.512, 4.504, 14.651], [4.539, 0.887, 24.2], [9.792, 8.616, 22.438], [2.792, 8.617, 22.438], [1.418, 5.604, 15.092], [8.041, 7.504, 22.723], [2.776, 5.895, 20.113], [8.098, 4.726, 20.323], [4.541, 7.504, 22.724], [2.793, 4.84, 23.83], [1.032, 2.051, 20.621], [1.043, 6.135, 24.199], [5.702, 9.828, 18.827], [6.343, 5.901, 20.089], [1.107, 7.26, 20.652], [7.979, 2.057, 20.552], [1.165, 8.497, 18.842], [2.676, 2.02, 18.631], [8.043, 3.697, 24.255], [8.209, 10.074, 19.776], [9.789, 6.087, 22.243], [0.818, 10.073, 20.098], [8.042, 2.253, 22.73], [4.455, 4.691, 20.282], [1.041, 3.694, 24.258], [2.784, 0.838, 22.244], [2.963, 3.255, 14.579], [2.792, 6.089, 22.244], [9.788, 0.838, 22.245], [2.649, 0.722, 20.13], [4.542, 8.944, 24.251], [6.289, 0.838, 22.244], [8.111, 3.377, 18.861], [0.843, 3.658, 16.722], [1.039, 0.886, 24.202], [6.294, 6.088, 22.24], [6.295, 3.367, 22.441], [2.79, 10.091, 23.828], [6.132, 7.008, 18.453], [7.132, 0.435, 11.817], [1.576, 8.466, 15.179], [4.128, 7.932, 14.044], [3.356, 3.535, 11.281], [10.036, 7.255, 18.629], [0.604, 5.16, 13.362], [9.702, 8.073, 14.279], [3.192, 1.437, 14.298], [0.546, 9.269, 17.208], [4.603, 1.737, 20.401], [6.254, 0.929, 16.485], [1.61, 0.717, 14.858], [9.91, 4.96, 16.481], [4.345, 8.478, 16.555], [4.471, 3.303, 16.779], [0.738, 3.388, 12.999], [8.193, 8.33, 17.252], [6.45, 4.591, 15.248], [9.69, 1.739, 14.888]]}, "run_times": ["melt and quench of 2 cells with the learned potential PET-MAD, 64 runs (164 atoms): 2,436 to 5,922 s each on 4 vCPUs (AMD EPYC, Intel Xeon).", "r²SCAN relaxation, 127 runs (164 atoms): 134 to 1,048 s each on 16 vCPUs (AMD EPYC, Intel Xeon).", "HSE06 single point, 4 runs (164 atoms): 400 to 877 s each on 16 vCPUs (AMD EPYC, Intel Xeon)."]}